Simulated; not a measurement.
{"step": "Al(Me-amd)(CH3)* → Al(CH3)* + Me-amd*", "abbreviations": {"Me-amd": "N,N'-dimethylacetamidinate, C4H9N2"}, "face": "NiAl(100)", "about": "Part of a network of reactions for the thermal atomic layer deposition of NiAl on itself. The slab was cut from the crystal at rev-vdW-DF2's lattice (a = 2.881 Å), and is 8.6 Å thick, with its lowest 57% of atoms held and Al outermost. In rev-vdW-DF2 its surface energy is 26% above that of the lowest face that was tried, (110), at chemical potentials midway between those of the film's equilibria with its two neighbouring solids. In rev-vdW-DF2's tests of this slab with Cl, CO and an adatom, a finer k-mesh than the energies' moved an energy of adsorption by up to 0.02 eV (1.4%), a wider cell (where the site was the same) by 0.007 eV (0.4%), and more held layers by 0.03 eV (1.9%), where the percentages are of those energies' mean size.", "method": "Plane-wave PAW DFT in our DFT code. rev-vdW-DF2 made the structures and vibrations, from starts that learned potentials proposed, and r²SCAN+rVV10, optB88-vdW and RPBE are single points on those structures. optB88-vdW is close kin to rev-vdW-DF2, so their agreement shows little, and RPBE has no dispersion, so it binds large fragments too weakly. A star marks what is adsorbed. Each fragment is alone in its cell on a clean face, where a film that grows is crowded and rough. Energies are electronic, with no zero-point energy unless they say so. The slab is Al48Ni36, with its lowest 48 atoms held, in a cell of 1.00 nm² by 27.5 Å, with a dipole correction. Its k-mesh is 2×2 shifted for structures and 3×3 shifted for energies, which are extrapolated from a Gaussian smearing of 0.2 eV. Each energy had a search for lower electronic states. rev-vdW-DF2's also tested for a magnet, and the other methods have spin only where it found one. Wavenumbers are with the slab held still, so by the reduced mass the stretch of a bond to one of its atoms is too low, by up to about half where that atom is much the lighter. Reactants and products are each at their lowest found, and apart, from runs that aren't among those timed here. Atoms count as bonded within 1.22 times the sum of their covalent radii plus 0.1 Å, and hollows of different stacking aren't told apart.", "search": "The learned potential PET-MAD began 32 scans, and refined the lowest, which it also tried at 24 other places. Another learned potential climbed from 32 copies of the lowest tops. DFT tried 2 of the lowest paths, and a lower one may exist. Moves between sites and conformers are taken to be faster than the step. One calculator jumped between all these structures, which is the likely cause of any warning on its trajectory's energy.", "known_errors": ["Against 15 barriers of small molecules on Ru, Rh, Ir and NiAl, derived from measurements (three are those of functionals that match molecular beams, one of them RPBE), the mean absolute error was 0.41 eV (46% of the mean size) in rev-vdW-DF2, 0.50 (55%) in r²SCAN+rVV10, 0.35 (39%) in optB88-vdW and 0.16 (18%) in RPBE. On average rev-vdW-DF2 put the 7 from the gas 0.56 eV (77%) too low, the 5 splittings on the surface 0.29 eV (31%) too low and the 3 recombinations 0.28 eV (22%) too high. In rev-vdW-DF2, 29 differences between them of over 0.2 eV (0.87 on average) were 58% off, and 86% had the right sign. So rev-vdW-DF2 missed our pass mark (0.2 eV and 25%, with differences under 50% off and 85% right in sign). RPBE met it. Trends between faces are barely tested. No measured case had a halogen, a precursor or a large ligand, or was on Mo or a silicide.", "In all 26 whole reactions that were checked against tabulated enthalpies (of metal halides, carbonyls and RuO₄), all four methods put the way from the gaseous precursor to the film too far uphill, by a mean 1.6 to 1.9 eV a molecule (47% to 57% of the mean size). Their spread doesn't show this error, and how it's shared among the steps is unknown.", "A random 162 steps were searched again on PET-MAD alone, about three times as hard and from another seed. In rev-vdW-DF2 its top was over 0.1 eV lower (about 14% of a typical barrier) in 24, and that much higher in 11. Only 10 of the lower ones were converged saddles that lead to the products, and those were at most 0.5 eV lower.", "As a test of the program alone, VASP made r²SCAN+rVV10 single points on the same structures for 1099 steps of smaller fragments without spin. Its barriers differed from our DFT code's by a mean 0.004 eV (0.6% of their mean size), and by at most 0.03."], "outcome": "The top is a saddle that was converged on DFT's forces, with a negative curvature along its mode. DFT relaxations from its two sides gave the structures before and after it. Those could stop at 0.05 eV/Å, so either may be a shelf and no true minimum.", "top_above_the_reactants_eV": {"rev-vdW-DF2": 0.7, "r²SCAN+rVV10": 0.78, "optB88-vdW": 0.76, "RPBE": 0.51, "range": "0.27 eV, 39% of their mean size (0.08 eV without RPBE)"}, "reaction_energy_eV": {"rev-vdW-DF2": -0.2, "r²SCAN+rVV10": -0.13, "optB88-vdW": -0.2, "RPBE": -0.46, "range": "0.33 eV, 133% of their mean size (0.07 eV without RPBE)", "signs": "agree"}, "rates": {"about": "By transition-state theory, at kT/h over the highest in free energy of the top and the two sides, with no tunnelling, diffusion or count of equivalent paths. Where two fragments meet, a constant is per site, and is to be multiplied by both coverages. The adsorbate's atoms vibrate harmonically on a rigid slab, with imaginary modes and those under 50 cm⁻¹ raised to that, which understates the entropy of what is loosely bound.", "°C": [200, 300, 400], "forward": {"rev-vdW-DF2_zero_point_change_to_the_top_eV": 0.01, "rev-vdW-DF2_prefactor_over_the_top_at_300_°C_per_s": "2.6e+13", "log10_rate_constant_per_s": {"rev-vdW-DF2": [5.7, 7.1, 8.1], "r²SCAN+rVV10": [4.9, 6.4, 7.5], "optB88-vdW": [5.1, 6.6, 7.6], "RPBE": [7.8, 8.8, 9.5], "range": [2.9, 2.4, 2.0], "range_without_RPBE": [0.8, 0.7, 0.6]}}, "backward": {"rev-vdW-DF2_zero_point_change_to_the_top_eV": 0.04, "rev-vdW-DF2_prefactor_over_the_top_at_300_°C_per_s": "3.6e+12", "log10_rate_constant_per_s": {"rev-vdW-DF2": [2.5, 4.3, 5.5], "r²SCAN+rVV10": [2.4, 4.2, 5.4], "optB88-vdW": [1.9, 3.7, 5.1], "RPBE": [1.8, 3.7, 5.0], "range": [0.7, 0.6, 0.5], "range_without_RPBE": [0.6, 0.6, 0.4]}}}, "in_rev-vdW-DF2": {"apart": {"Al(Me-amd)(CH3)*": "Al to 3 Al; N to 1 Al (×2); C to 1 Al", "Al(CH3)*": "Al to 4 Al", "Me-amd*": "N to 2 Al (×2); C to 1 Al"}, "along_the_path": {"before": {"eV_against_the_top_on_the_structures_mesh": -0.01, "parting_Al1–N10_Å": 2.25, "bonded": "Al to 2 Al; N to 1 Al (×2)"}, "top": {"eV_against_the_top_on_the_structures_mesh": 0.0, "parting_Al1–N10_Å": 2.5, "bonded": "Al to 2 Al; N to 1 Al (×2)"}, "after": {"eV_against_the_top_on_the_structures_mesh": -0.9, "parting_Al1–N10_Å": 4.48, "bonded": "Al to 4 Al; N to 1 Al (×2)"}}, "at_the_top": {"bonds_to_the_slab_Å": {"Al1–Al(s)": [2.53, 2.61], "N10–Al(s)": [2.01], "N16–Al(s)": [1.97]}, "own_bonds_Å": {"Al1–C2": 1.98, "Al1–N10": 2.5, "C6–N10": 1.48, "N10–C11": 1.37, "C11–C12": 1.5, "C11–N16": 1.33, "N16–C17": 1.47}, "bader_charge_e": "not given, as its basins were doubtful", "work_function_eV": {"clean": 4.22, "with_it": 3.25}, "largest_move_of_a_slab_atom_Å": 0.15, "wavenumbers_cm-1": "77i 67 77 86 107 122 145 152 158 174 190 215 222 238 252 266 315 362 430 516 541 597 609 619 633 810 950 1000 1022 1079 1091 1104 1125 1135 1160 1328 1350 1372 1397 1400 1405 1409 1425 1429 1435 1446 1461 1498 2897 2908 2919 2947 2949 2973 2990 2992 2998 3003 3023 3056", "structure_Å": "Al1 0.00 0.00 2.11; C2 -0.01 0.22 4.08; H3 -0.26 -0.70 4.63; H4 -0.78 0.97 4.33; H5 0.95 0.61 4.45; C6 0.79 -3.06 2.84; H7 -0.20 -3.23 2.39; H8 1.34 -4.01 2.82; H9 0.63 -2.74 3.88; N10 1.47 -2.02 2.04; C11 2.53 -1.39 2.62; C12 3.03 -1.85 3.96; H13 2.93 -2.94 4.06; H14 2.46 -1.39 4.79; H15 4.09 -1.59 4.09; N16 3.09 -0.35 2.01; C17 3.99 0.50 2.80; H18 3.63 0.63 3.83; H19 5.02 0.10 2.82; H20 4.04 1.49 2.33; Al(s) -1.13 -0.88 0.02; Al(s) 0.57 1.57 0.09; Al(s) 1.38 -2.38 0.07; Al(s) 2.97 -0.05 0.07"}}, "run_times": ["a search for a fragment's poses with the learned potential PET-MAD (104 atoms): 687 s on 16 vCPUs (Intel Xeon).", "a search for a step's saddles with the learned potential PET-MAD (104 atoms): 1,627 s on 16 vCPUs (Intel Xeon).", "rev-vdW-DF2 search for a saddle and its ends in our DFT code, with the learned potential PET-MAD choosing the steps (104 atoms): 627 s on 16 vCPUs (AMD EPYC).", "rev-vdW-DF2 relaxation of a slab in our DFT code (84 atoms): 53 s on 16 vCPUs (Intel Xeon).", "rev-vdW-DF2 single point on a slab in our DFT code, with a search for lower electronic states, 3 runs (84 to 104 atoms): 37 to 284 s each on 16 vCPUs (AMD EPYC, Intel Xeon).", "r²SCAN+rVV10 single point on a slab in our DFT code, with a search for lower electronic states, 2 runs (84 to 104 atoms): 130 to 151 s each on 16 vCPUs (AMD EPYC).", "optB88-vdW single point on a slab in our DFT code, with a search for lower electronic states, 2 runs (84 to 104 atoms): 73 to 97 s each on 16 vCPUs (Intel Xeon).", "RPBE single point on a slab in our DFT code, with a search for lower electronic states, 2 runs (84 to 104 atoms): 44 to 50 s each on 16 vCPUs (Intel Xeon).", "searches for saddles and their ends with a learned potential, and not DFT (104 atoms): 20 s on one shared H100.", "rev-vdW-DF2 force constants of an adsorbate by finite differences in our DFT code, 4 runs (104 atoms): 435 to 885 s each on 16 vCPUs (AMD EPYC, Intel Xeon)."]}